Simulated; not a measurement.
{"formula": "LuCrB4", "space_group": "Pbam", "property": "electric field gradients and quadrupole couplings", "method": {"name": "r²SCAN", "program": "dft", "known_error": "In our tests on 74 crystals, none a known magnet or with a U, 83 quadrupole couplings lay typically 10% from the measured ones, but small ones can be far off, and in four salts with nearly degenerate d orbitals Fe's Mössbauer splittings were mostly 1.6 to 3 times too large."}, "notes": ["The gradients are for atoms at rest. Vzz is the tensor's principal value of largest size. A coupling is the size of eQVzz/h, for the isotope's tabulated quadrupole moment Q (Stone, IAEA, INDC(NDS)-0833, 2021). A site's number counts its element's sites in the structure's order.", "Spin–orbit coupling is left out, which can move the gradients at and beside Lu. In our tests it moved some heavy elements' by next to nothing, and Bi's in Bi₂Se₃ by over half.", "The gradients are those of the magnetic state, whose order, uneven filling of the orbitals or slight distortion can give a site a gradient or an asymmetry that the structure's symmetry forbids. Where it makes a site's atoms differ, the largest is given. An NQR line leaves out the hyperfine field of that order, which would split it.", "The remaining notes are on the crystal's structure and ground state.", "r²SCAN can give a metal moments that are too large, or that the real one lacks, and can choose the wrong order."], "caution": "Some of these results are doubtful; see the notes after them.", "structure": {"cell": {"a": 5.874, "b": 11.35, "c": 3.386}, "sites": [["Lu", "4g", 0.1249, 0.1511, 0], ["Cr", "4g", 0.1273, 0.417, 0], ["B", "4h", 0.0242, 0.6926, 0.5], ["B", "4h", 0.1143, 0.5474, 0.5], ["B", "4h", 0.1355, 0.968, 0.5], ["B", "4h", 0.2149, 0.8147, 0.5]], "relaxed_in": "r²SCAN", "starting_structure": "a calculated one from the Materials Project"}, "values": {"sites": {"Lu": {"Vzz_1e21_V_per_m2": -6.93, "asymmetry": 0.59, "isotope": "175Lu", "quadrupole_coupling_size_MHz": 585, "highest_NQR_line_MHz": 121}, "Cr": {"Vzz_1e21_V_per_m2": 2.15, "asymmetry": 0.75, "isotope": "53Cr", "quadrupole_coupling_size_MHz": 7.78, "highest_NQR_line_MHz": 4.24}, "B1": {"Vzz_1e21_V_per_m2": -0.65, "asymmetry": 0.64, "Vzz_axis": "at 36° to its shortest bond (to B)", "isotope": "11B", "quadrupole_coupling_size_MHz": 0.638, "highest_NQR_line_MHz": 0.34}, "B2": {"Vzz_1e21_V_per_m2": 0.47, "asymmetry": 0.75, "Vzz_axis": "along c", "isotope": "11B", "quadrupole_coupling_size_MHz": 0.465, "highest_NQR_line_MHz": 0.253}, "B3": {"Vzz_1e21_V_per_m2": -0.7, "asymmetry": 0.68, "Vzz_axis": "at 42° to its shortest bond (to B)", "isotope": "11B", "quadrupole_coupling_size_MHz": 0.685, "highest_NQR_line_MHz": 0.367}, "B4": {"Vzz_1e21_V_per_m2": -0.54, "asymmetry": 0.49, "Vzz_axis": "towards a neighbouring B", "isotope": "11B", "quadrupole_coupling_size_MHz": 0.534, "highest_NQR_line_MHz": 0.277}}}, "ground_state": {"method": "r²SCAN", "program": "dft", "energy_above_hull_meV_per_atom": 0, "magnetic_order": "antiferromagnetic"}, "notes_on_the_results": {"notes": ["By Löwdin's projections, B1's p orbital along the axis of Vzz holds 0.88 electrons, and the two across it 0.85 each on average; B3's p orbital along the axis of Vzz holds 0.89 electrons, and the two across it 0.85 each on average; B4's p orbital along the axis of Vzz holds 0.87 electrons, and the two across it 0.86 each on average. These counts move charge from anions to cations, so they compare only between sites with like neighbours, and to about 0.03 electron. In our tests an imbalance of under 0.2 electron followed the gradient poorly.", "At Lu and Cr, a coarser mesh of k-points may change the gradient by up to a quarter, or by 0.04 × 10²¹ V/m² where it is small."]}, "run_times": {"this_property": ["r²SCAN single point with electric field gradients, 2 runs (24 atoms, spin-polarised): 2.0 min (360 k-points) and 3.4 min (832 k-points) on 16 vCPUs (AMD EPYC).", "r²SCAN single point (24 atoms, 360 k-points, spin-polarised): 2.1 min on 16 vCPUs (AMD EPYC).", "Together these used 2.0 vCPU-hours."]}}